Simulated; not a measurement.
{"formula": "Ti6NS2", "space_group": "C2/m", "property": "Bader charges", "method": {"name": "r²SCAN, with Bader's analysis of the density", "program": "our DFT code", "known_error": "In our tests on over 100 crystals, our DFT code's and VASP's mean charges of an element differed by 0.01 e in the median, and by about 0.3 e at most, in perchlorates, where our DFT code's match a calculation with all the electrons."}, "notes": ["Sites are numbered by element in the order of the structure's list, and are given only where an element's atoms differ by 0.05 e or more.", "A Bader charge is not an oxidation state: in a salt it's usually smaller, and in an alloy it also counts how the atoms share the space.", "Our own script averages the atoms' charges, and gives any maximum of the density on a bond between two like atoms of a non-metal or metalloid to those atoms.", "Electrons between the atoms, as in an electride, count as an atom's unless the density has a maximum there."], "structure": {"cell": {"a": 10.08, "b": 3.201, "c": 7.571, "beta": 91.4}, "sites": [["Ti", "4i", 0.0531, 0, 0.7379], ["Ti", "4i", 0.3553, 0, 0.5622], ["Ti", "4i", 0.366, 0, 0.9504], ["N", "2a", 0, 0, 0], ["S", "4i", 0.2577, 0, 0.248]], "relaxed_in": "r²SCAN", "starting_structure": "a calculated one from the Alexandria database"}, "values": {"mean_charges_e": {"Ti": 0.91, "N": -1.89, "S": -1.79}, "charges_of_unlike_sites_e": {"Ti1": 0.99, "Ti2": 0.54, "Ti3": 1.22}, "mean_basin_volumes_Å3": {"Ti": 12.2, "N": 11.5, "S": 18.8}}, "ground_state": {"method": "r²SCAN", "program": "our DFT code", "energy_above_hull_meV_per_atom": 37, "magnetic_order": "none"}, "run_times": {"this_property": ["Our DFT code, r²SCAN single point with Bader charges (9 atoms, 750 k-points): 16 s on 16 vCPUs (AMD EPYC)."]}}